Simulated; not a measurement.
{"material": "amorphous Hf₉₃La₇ oxide", "family": "amorphous high-κ oxides", "design": {"base": "Hf", "second": "La", "second_percent": 7, "third": null, "third_percent": 0, "fourth": null, "fourth_percent": 0, "nitrogen": 0}, "nominal_atomic_percent": {"Hf": 31.37, "La": 2.36, "O": 66.27}, "method": "One cell of this glass, which learned potentials quenched from the melt and DFT then relaxed. One cell's values scatter about the glass's. Springs kept the hot anions from pairing. So fast a quench leaves more disorder than a real glass has, and the composition may really crystallise or unmix. VASP then calculated the cells in r²SCAN+rVV10 at one k-point, without spin. A cell counts as relaxed if no force is over 0.15 eV/Å. A learned potential proposes how the ions follow a strain or a field, and directions in which it slides are pinned. That can leave one cell's modulus a fifth too high. The moduli are Voigt's averages, an upper bound. Neighbours are counted within 1.32 times the cation's usual distance to its three nearest anions, and their means are over the cations. The mean bond length averages each kind of bond's median. The formation energy is from the elements' crystals and molecules, whose runs had their own cutoff and k-meshes, with no correction. The electrons' responses are plain r²SCAN's. The spectrum is of independent electrons on a finer mesh, with the empty bands raised by HSE06's shift. Tauc's line is fitted where α is 30,000 to 200,000 per cm, and no gap is given where it ends well below the cells' lowest transitions. The index is at 633 nm, from ε∞ in a finite field, with that spectrum's dispersion.", "check_against_measurements": {"summary": "Against measurements on dense films and bulk glasses of oxides and oxynitrides, this method's mean error, and its root-mean-square error in a change, were: density 1% low and 5% (45 cases); Young's modulus 18% low and 21% (29 cases); index 1% high and 3% (34 cases); dielectric constant κ 3% low and 37% (76 cases); Tauc gap 13% low and 23% (31 cases, and 1 with no value). Over amorphous materials of all sorts, they were 1% high and 2% for 50 bond lengths, and 1% high and 13% for 53 coordination numbers. No formation energy or thermal conductivity was compared.", "properties": {"density": {"bar": "met", "least_change_taken_as_resolved": "12%"}, "Young's modulus": {"bar": "missed, with an error in a change of 21% (23% among films), against a bar of 11% and 64% for predicting no change", "least_change_taken_as_resolved": "26%"}, "refractive index": {"bar": "missed, with an error in a change of 4.1% among films, against a bar of 3.5% and 19% for predicting no change", "least_change_taken_as_resolved": "7%"}, "dielectric constant κ": {"bar": "missed, with an error in a change of 37% (45% among films), against a bar of 15% and 90% for predicting no change", "least_change_taken_as_resolved": "57%"}, "Tauc gap": {"bar": "missed, with an error in a change of 23%, against a bar of 9% and 39% for predicting no change", "least_change_taken_as_resolved": "26%"}, "mean bond length": {"bar": "missed, with an error in a change of 2.7% among films, against a bar of 2% and 22% for predicting no change", "least_change_taken_as_resolved": "4%"}, "mean coordination number": {"bar": "missed, with an error in a change of 13% (15% among films), against a bar of 10% and 69% for predicting no change", "least_change_taken_as_resolved": "17%"}}}, "atoms_in_the_cell": {"Hf": 32, "La": 2, "O": 67}, "density_g_per_cm3": 9.166, "mean_coordination": 6.412, "mean_bond_length_angstrom": 2.113, "formation_energy_ev_per_atom": -3.737, "static_dielectric_constant": 18.48, "refractive_index": 2.078, "tauc_gap_ev": 5.373, "electronic_dielectric_constant": 4.196, "hse06_gap_between_levels_at_gamma_ev": 5.144, "failures": ["It gave no elastic constants. They came out unstable, which this method's noise can cause."], "structure_from_the_learned_potential": {"cubic_cell_side_angstrom": 10.902, "positions_angstrom": {"Hf": [[6.636, 0.531, 9.525], [0.94, 6.447, 2.979], [2.992, 10.682, 6.598], [3.177, 0.81, 3.39], [9.38, 5.045, 1.044], [7.639, 5.924, 6.17], [5.055, 3.311, 0.792], [1.392, 3.694, 0.097], [10.134, 10.152, 8.179], [2.689, 3.393, 8.146], [7.133, 3.785, 3.164], [1.33, 8.116, 9.099], [1.118, 0.495, 0.094], [7.867, 7.283, 2.932], [3.341, 4.334, 3.374], [2.76, 8.854, 1.702], [6.83, 3.477, 8.573], [8.847, 9.422, 0.351], [5.41, 9.402, 4.428], [0.196, 1.035, 5.637], [0.473, 4.789, 6.008], [6.936, 8.642, 7.723], [5.982, 0.42, 1.727], [5.122, 2.681, 6.168], [10.765, 10.086, 2.967], [9.523, 5.664, 8.846], [10.213, 8.063, 5.776], [4.325, 9.116, 9.717], [6.975, 6.53, 10.549], [3.48, 6.159, 0.01], [0.131, 3.017, 3.08], [9.927, 2.466, 8.645]], "La": [[3.815, 6.565, 5.917], [7.777, 0.668, 5.405]], "O": [[6.668, 2.377, 1.661], [2.242, 2.564, 3.478], [10.369, 4.002, 10.174], [10.4, 10.596, 1.037], [10.611, 0.779, 9.566], [0.628, 3.256, 7.582], [3.19, 7.262, 9.28], [4.482, 0.738, 4.995], [5.238, 4.292, 2.628], [9.782, 6.005, 6.666], [7.491, 5.573, 1.652], [6.035, 7.78, 3.589], [9.129, 9.015, 2.478], [9.841, 6.425, 2.526], [1.119, 4.641, 4.027], [3.061, 6.29, 3.562], [2.07, 2.11, 9.879], [10.563, 9.05, 9.862], [8.838, 3.963, 7.82], [6.479, 1.684, 7.394], [0.504, 8.653, 7.379], [8.127, 9.933, 9.216], [6.612, 9.777, 5.995], [0.74, 2.134, 1.239], [6.652, 2.557, 4.648], [4.277, 7.963, 0.662], [3.121, 4.234, 1.197], [7.543, 5.403, 4.249], [5.296, 5.269, 10.83], [1.876, 0.154, 4.854], [9.54, 1.028, 7.062], [8.887, 8.958, 7.11], [6.081, 7.182, 6.474], [1.05, 0.21, 7.251], [0.729, 6.802, 5.077], [8.106, 1.978, 9.341], [4.197, 4.177, 5.132], [9.119, 3.537, 2.514], [6.595, 4.329, 6.67], [3.35, 1.771, 7.023], [4.251, 1.66, 1.819], [1.929, 6.951, 1.134], [7.865, 6.732, 8.332], [5.141, 10.635, 10.84], [0.472, 4.687, 1.652], [5.576, 10.113, 8.358], [2.269, 9.576, 10.749], [5.881, 7.827, 9.389], [4.668, 3.729, 7.974], [7.382, 8.089, 0.923], [2.534, 4.722, 9.688], [4.253, 9.972, 2.705], [10.263, 10.013, 5.048], [2.929, 9.551, 8.269], [5.658, 2.369, 10.02], [7.584, 0.076, 0.536], [10.634, 3.006, 5.181], [8.536, 7.568, 4.876], [7.746, 4.673, 10.032], [1.162, 8.508, 3.029], [3.77, 8.978, 5.58], [0.454, 6.389, 8.931], [1.834, 10.761, 2.082], [9.176, 6.639, 10.662], [2.275, 4.995, 6.817], [6.74, 10.686, 3.433], [10.451, 1.109, 3.589]]}}, "structure_relaxed_by_dft": {"cubic_cell_side_angstrom": 10.856, "positions_angstrom": {"Hf": [[6.613, 0.537, 9.461], [0.921, 6.433, 2.924], [2.969, 10.6, 6.569], [3.147, 0.811, 3.382], [9.312, 5.023, 1.009], [7.623, 5.888, 6.162], [5.032, 3.293, 0.804], [1.395, 3.675, 0.084], [10.1, 10.127, 8.141], [2.692, 3.341, 8.073], [7.12, 3.75, 3.16], [1.339, 8.088, 9.106], [1.078, 0.482, 0.092], [7.835, 7.249, 2.948], [3.324, 4.322, 3.378], [2.754, 8.808, 1.703], [6.796, 3.474, 8.544], [8.831, 9.39, 0.389], [5.37, 9.331, 4.397], [0.278, 1.263, 5.731], [0.434, 4.815, 5.92], [6.901, 8.617, 7.686], [5.958, 0.406, 1.711], [5.155, 2.604, 6.118], [10.756, 10.094, 3.013], [9.486, 5.694, 8.821], [10.159, 8.063, 5.748], [4.303, 9.078, 9.676], [6.93, 6.536, 10.551], [3.475, 6.116, 0.012], [0.101, 3.03, 3.046], [9.887, 2.479, 8.595]], "La": [[3.794, 6.527, 5.934], [7.859, 0.536, 5.308]], "O": [[6.641, 2.36, 1.651], [2.202, 2.559, 3.491], [10.362, 3.988, 10.065], [10.322, 10.62, 1.09], [10.527, 0.797, 9.53], [0.678, 2.948, 7.284], [3.197, 7.21, 9.236], [4.478, 0.719, 4.953], [5.226, 4.265, 2.636], [9.759, 6.028, 6.666], [7.435, 5.56, 1.647], [5.974, 7.685, 3.593], [9.136, 8.965, 2.507], [9.772, 6.373, 2.53], [1.139, 4.638, 3.97], [3.048, 6.28, 3.537], [2.022, 2.085, 9.79], [10.558, 9.075, 9.874], [8.833, 3.999, 7.768], [6.47, 1.655, 7.409], [0.452, 8.558, 7.386], [8.081, 9.872, 9.196], [6.539, 9.729, 5.968], [0.751, 2.124, 1.235], [6.69, 2.478, 4.625], [4.273, 7.907, 0.674], [3.104, 4.232, 1.208], [7.556, 5.36, 4.237], [5.29, 5.228, 10.759], [1.842, 0.205, 4.857], [9.515, 1.049, 7.017], [8.818, 9.019, 7.038], [6.03, 7.124, 6.47], [1.038, 0.149, 7.242], [0.695, 6.767, 5.023], [8.094, 1.994, 9.296], [4.176, 4.117, 5.133], [9.058, 3.503, 2.412], [6.578, 4.272, 6.63], [3.373, 1.711, 6.991], [4.213, 1.655, 1.809], [1.897, 6.936, 1.086], [7.842, 6.749, 8.271], [5.117, 10.595, 10.789], [0.453, 4.683, 1.602], [5.519, 10.076, 8.307], [2.281, 9.539, 10.706], [5.86, 7.802, 9.361], [4.657, 3.683, 7.937], [7.331, 8.086, 0.972], [2.563, 4.661, 9.628], [4.23, 9.929, 2.692], [10.233, 9.97, 5.036], [2.893, 9.453, 8.223], [5.652, 2.365, 9.983], [7.561, 0.09, 0.54], [10.398, 3.16, 5.08], [8.449, 7.541, 4.907], [7.776, 4.692, 10.004], [1.162, 8.477, 3.019], [3.71, 8.915, 5.536], [0.487, 6.342, 8.969], [1.821, 10.717, 2.078], [9.123, 6.689, 10.635], [2.205, 4.955, 6.814], [6.729, 10.563, 3.39], [10.407, 1.161, 3.684]]}}, "run_times": ["melt and quench on the learned potential PET-MAD-S 1.6 (with VASP's single points, to correct its pressure), 5 runs (98 to 101 atoms): 5,429 to 7,865 s each on 4 vCPUs (AMD EPYC, Intel Xeon).", "r²SCAN+rVV10 relaxation in VASP, 6 runs (98 to 101 atoms): 375 to 1,307 s each on 16 vCPUs (AMD EPYC, Intel Xeon).", "r²SCAN response to a field in VASP, 4 runs (98 to 101 atoms): 1,708 to 3,532 s each on 16 vCPUs (AMD EPYC).", "r²SCAN+rVV10 force constants in VASP, 4 runs (98 to 101 atoms): 823 to 1,773 s each on 16 vCPUs (AMD EPYC, Intel Xeon).", "r²SCAN+rVV10 elastic constants in VASP, with no result: 1,615 s on 16 vCPUs (AMD EPYC).", "HSE06 levels in VASP, 4 runs (98 to 101 atoms): 257 to 376 s each on 16 vCPUs (AMD EPYC, Intel Xeon).", "r²SCAN optical spectrum in VASP, 4 runs (98 to 101 atoms): 678 to 1,251 s each on 16 vCPUs (AMD EPYC, Intel Xeon).", "r²SCAN+rVV10 elastic constants in VASP, 5 runs (98 to 101 atoms): 1,070 to 2,668 s each on 16 vCPUs (AMD EPYC, Intel Xeon).", "melt and quench on the learned potential PET-MAD-S 1.6 (100 atoms): 3,778 s on 4 vCPUs (Intel Xeon)."]}